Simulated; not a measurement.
{"formula": "YZrZn10", "space_group": "Pmmm", "property": "plasma frequency and Fermi velocity", "method": {"name": "r²SCAN", "program": "The DFT code and BoltzTraP2 26.3.1", "known_error": "In our tests on 28 metals, its plasma frequencies missed the measured ones by 13% in the median and were mostly too high, most of all in the magnets Fe and FeSn, at 1.7 and 2.6 times the measured."}, "notes": ["BoltzTraP2 interpolated the bands from 1260 irreducible k-points. The sums over the Fermi surface are at 300 K, without spin–orbit coupling. The plasma frequency is Drude's, unscreened. All electrons are taken to have one mean free path λ, which isn't calculated. Correlations that make electrons heavier are left out."], "values": {"plasma_frequency_eV": 3.77, "rms_fermi_velocity_1e5_m_per_s": 5.52, "resistivity_times_mean_free_path_1e-16_ohm_m2": 20.9, "lowest_plasma_frequency_eV": 3.57, "highest_plasma_frequency_eV": 3.91, "resistivity_times_mean_free_path_along_best_axis_1e-16_ohm_m2": 19.3, "resistivity_times_mean_free_path_along_worst_axis_1e-16_ohm_m2": 22.1}, "structure": {"cell": {"a": 4.099, "b": 5.198, "c": 8.982}, "sites": [["Y", "1a", 0, 0, 0], ["Zr", "1g", 0, 0.5, 0.5], ["Zn", "1d", 0.5, 0, 0.5], ["Zn", "1f", 0.5, 0.5, 0], ["Zn", "2q", 0, 0, 0.3414], ["Zn", "2r", 0, 0.5, 0.175], ["Zn", "4v", 0.5, 0.2528, 0.2554]], "relaxed_in": "r²SCAN", "starting_structure": "a calculated one from the Alexandria database"}, "ground_state": {"method": "r²SCAN", "program": "dft", "energy_above_hull_meV_per_atom": 41, "magnetic_order": "none"}, "notes_on_the_results": {"notes": ["The plasma frequency is 3.91 eV along c, 3.82 along a and 3.57 along b, with a root mean square of 3.77. On their own k-mesh, these sums have 0.29 states per eV and atom at the Fermi level.", "The resistivity times λ is 19.3 × 10⁻¹⁶ Ω m² along c, 21.5 along a and 22.1 along b, with a harmonic mean of 20.9."]}, "run_times": {"this_property": ["r²SCAN single point with band energies, 7 runs (12 atoms, 252 k-points): from 10 s (bands at 80 k-points) to 31 s (bands at 1,260 k-points) on 16 vCPUs (AMD EPYC), summing to 2.1 min.", "BoltzTraP2, band interpolation and Boltzmann transport, 4 runs (12 atoms): from 6 s (6 bands, 80 irreducible k-points) to 12 s (7 bands, 1,260 irreducible k-points) on 4 vCPUs (AMD EPYC), summing to 32 s.", "Together these used 36 vCPU-minutes."]}}